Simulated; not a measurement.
{"formula": "Ag7AsS6", "space_group": "P2_13", "property": "relaxed structure and ground state", "method": {"name": "HSEsol", "program": "dft", "in_general": "The crystal is relaxed with density functional theory in a plane-wave PAW code, using HSEsol, a hybrid of PBEsol with a quarter of exact exchange at short range, with spin. DFT starts from a learned potential's guess (PET-MAD or PET-OMat) where that lies near the starting structure, and from the starting structure too where the guess goes far. A few collinear magnetic orders are tried wherever a moment survives, and the relaxation keeps the starting symmetry unless such an order lowers it. All this is at 0 K, for perfectly ordered crystals, without zero-point energy, spin–orbit coupling, a Hubbard U or long-range dispersion forces. Here r²SCAN relaxes each crystal first and searches its magnetic orders. HSEsol then relaxes it again on a coarser k-mesh, and its energy is corrected to the usual mesh by the change that r²SCAN shows between the two. In HSE06, where we tested it, that leaves an error of about 2 meV per atom in an insulator, and up to 20 in a metal. Where both functionals give a crystal no moments and a gap of over 0.15 eV, and r²SCAN shows that the coarser mesh displaces its structure, that is corrected in the same way.", "caveats": ["HSEsol keeps HSE06's screening length, which HSE06's authors chose partly by its agreement with 13 solids' measured band gaps, and this crystal may have been among them."]}, "structure": {"cell": {"a": 10.397}, "sites": [["Ag", "4a", 0.3505, 0.3505, 0.3505], ["Ag", "12b", 0.0127, 0.2777, 0.012], ["Ag", "12b", 0.0738, 0.9018, 0.7355], ["As", "4a", 0.7489, 0.7489, 0.7489], ["S", "4a", 0.2184, 0.2184, 0.2184], ["S", "4a", 0.4834, 0.4834, 0.4834], ["S", "4a", 0.8699, 0.8699, 0.8699], ["S", "12b", 0.1284, 0.1228, 0.8625]], "relaxed_in": "HSEsol", "starting_structure": "a measured one from the Crystallography Open Database", "before_relaxation": {"space_group": "P2_13", "cell": {"a": 10.475}, "sites": [["Ag", "4a", 0.354, 0.354, 0.354], ["Ag", "12b", 0.009, 0.2733, 0.0185], ["Ag", "12b", 0.0746, 0.9034, 0.7349], ["As", "4a", 0.7527, 0.7527, 0.7527], ["S", "4a", 0.2202, 0.2202, 0.2202], ["S", "4a", 0.4868, 0.4868, 0.4868], ["S", "4a", 0.8736, 0.8736, 0.8736], ["S", "12b", 0.1234, 0.1279, 0.8575]]}}, "values": {"volume_Å3_per_atom": 20.07, "density_g_per_cm3": 6.04, "formation_energy_eV_per_atom": -0.158, "band_gap_eV": 1.5, "least_direct_gap_eV": 1.5, "magnetic_order": "none"}, "measured": ["Measured at an unlisted temperature: a = 10.475 Å (Pertlik, Journal of Solid State Chemistry, 1994; COD 9012202). The relaxed volume is 2.2% smaller. In the measured cell, the relaxed fractional coordinates put every atom within 0.10 Å of its measured place."], "notes_on_the_results": {"notes": ["Relaxed Ag₇AsS₆: space group P2_13, 56 atoms in the primitive cell, 20.07 Å³ per atom, 6.04 g/cm³", "Neighbours: Ag1 has 2 S at 2.38 and 2.39 Å (180° apart) and 3 Ag at 2.99 Å. Ag2 has 4 S (3 at 2.49 to 2.54 and 1 at 3.09 Å) and 2 Ag at 2.92 and 3.02 Å [AgS₄, with angles of 88 to 133°]. Ag3 has 4 S at 2.50 to 2.74 Å and 3 Ag (1 at 2.92, 1 at 2.99 and 1 at 3.02 Å) [AgS₄, with angles of 91 to 134°]. As has 4 S (3 at 2.17 and 1 at 2.18 Å) [AsS₄ tetrahedron]. S1 has 7 Ag (1 at 2.38, 3 at 2.50 and 3 at 3.09 Å). S2 has 7 Ag (1 at 2.39, 3 at 2.50 and 3 at 2.74 Å). S3 and S4 have 1 As at 2.17 to 2.18 Å and 3 Ag at 2.49 to 2.71 Å.", "Formation energy: −0.158 eV per atom, from fcc Ag (space group Fm-3m), black As (space group Cmce; HSEsol puts this form 19 meV per atom lower than grey As) and orthorhombic S₈ (space group Fddd).", "Magnetism: no moments.", "r²SCAN had relaxed the crystal to 20.73 Å³ per atom.", "Band gap (HSEsol): 1.50 eV, direct, at Γ. On this structure r²SCAN's gap is 0.90 eV, and direct."]}, "run_times": {"this_calculation": ["The learned potential PET-MAD, first guess at the structure, which DFT may not use (56 atoms): 13 s on 4 vCPUs (AMD EPYC).", "r²SCAN single point, 3 runs (56 atoms): from 36 s (32 k-points) to 2.1 min (3×3×3 k-mesh, spin-polarised) on 16 vCPUs, summing to 3.4 min.", "r²SCAN single point (56 atoms, 4 k-points): 14 s on 4 vCPUs (AMD EPYC).", "r²SCAN relaxation (56 atoms, 3×3×3 k-mesh, 4 steps): 74 s on 16 vCPUs (Intel Xeon).", "HSEsol single point, 2 runs (56 atoms, 4 k-points): 2.3 to 7.2 min each on 32 vCPUs.", "HSEsol relaxation (56 atoms, 4 k-points, 5 steps): 11 min on 32 vCPUs (AMD EPYC).", "r²SCAN single point with band energies, 2 runs (56 atoms, 3×3×3 k-mesh): 60 s (bands at 2 k-points) and 2.3 min (bands at 22 k-points) on 16 vCPUs (Intel Xeon).", "HSEsol single point with band energies (56 atoms, 4 k-points, bands at 1 k-point): 4.7 min on 32 vCPUs (Intel Xeon).", "Together these used 15 vCPU-hours."]}}